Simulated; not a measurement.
{"formula": "MgTaFe4", "space_group": "F-43m", "property": "relaxed structure and formation energy", "method": {"name": "r²SCAN", "program": "dft", "known_error": "On magnetic metals in our tests, it missed measured formation enthalpies by 0.08 eV per atom and volumes by 2% on average. Its competing phases and elements may have used any of our builds. Put on one zero, their energies agreed within 0.13 meV per atom in nine of ten, but about one magnetic run in fifty ended in another state."}, "notes": ["A learned potential took the relaxation's first steps, and DFT finished it. No distortion of lower symmetry was looked for, except any that an order of spins or orbitals brings, so the crystal may be unstable against one.", "The values with spin–orbit coupling rest on a further run, with no atom moved and the spins started along c. All the others leave it out.", "The hull is built from a list of measured and predicted phases of these elements, in the same method. Most of those were relaxed by a learned potential and then loosely by DFT, which in a few left the potential's cell as it was.", "In our tests the cohesive energies of 22 transition metals missed by 0.4 eV per atom on average, and a compound carries its elements' errors in proportion.", "The states at the Fermi level are averaged over about 0.1 eV.", "The formation energy is relative to hcp Mg, bcc Ta and ferromagnetic bcc Fe.", "Our list of phases has no other structure of this formula, so none was compared.", "r²SCAN puts the magnetic metals Cr, Fe and Co too low in energy beside many of their compounds, so one that has been made can seem unstable, most of all where that element is among its competing phases. In our tests, the formation energies of CoSb, Co₂P, Zr₂Co, HfCo₂, FeGe, FeSi and Cr₃Si lay about 0.1 to 0.2 eV per atom above measured ones, but those of Pt's alloys with Cr or Fe (CrPt₃, FePt, FePt₃ and Fe₃Pt) lay about as far below.", "The magnetic orders were compared without spin–orbit coupling, which is strong on Ta, and can change which is lowest.", "r²SCAN can give a metal moments that are too large, or that the real one lacks, and can choose the wrong order."], "structure": {"cell": {"a": 6.836}, "sites": [["Mg", "4a", 0, 0, 0], ["Ta", "4c", 0.25, 0.25, 0.25], ["Fe", "16e", 0.6257, 0.6257, 0.6257]], "relaxed_in": "r²SCAN", "before_relaxation": {"source": "a calculated one from the Alexandria database", "space_group": "F-43m", "cell": {"a": 6.809}, "sites": [["Mg", "4a", 0, 0, 0], ["Ta", "4c", 0.25, 0.25, 0.25], ["Fe", "16e", 0.6254, 0.6254, 0.6254]]}}, "values": {"formation_energy_eV_per_atom": 0.026, "energy_above_hull_meV_per_atom": 68, "cohesive_energy_eV_per_atom": 4.7, "band_gap_eV": 0.0, "states_at_fermi_level_per_eV_per_atom": 0.39, "unenhanced_sommerfeld_coefficient_mJ_per_K2_per_mol_of_atoms": 0.92, "density_g_per_cm3": 8.91, "volume_Å3_per_atom": 13.31, "magnetic_order": "ferrimagnetic", "kind_of_order_is_decided_in_this_method": true, "net_moment_μB_per_formula_unit": 7.14, "formation_energy_with_spin_orbit_eV_per_atom": 0.024, "band_gap_with_spin_orbit_eV": 0.0, "states_at_fermi_level_with_spin_orbit_per_eV_per_atom": 0.4, "dimensions_of_bonding": 3, "is_polar": false, "nearest_neighbours_Å": {"Fe–Fe": 2.4, "Mg–Fe": 2.83, "Ta–Fe": 2.84}, "neighbours": {"Mg": "12 Fe at 2.83 Å and 4 Ta at 2.96 Å", "Ta": "12 Fe at 2.84 Å and 4 Mg at 2.96 Å", "Fe": "6 Fe (3 at 2.40 and 3 at 2.43 Å), 3 Mg at 2.83 Å and 3 Ta at 2.84 Å [icosahedron]"}, "lowest_mixture_of_other_formulas": [{"formula": "TaFe5", "space_group": "F-43m", "share_of_atoms": 0.667, "formation_energy_eV_per_atom": -0.043, "structure_is_from": "Alexandria"}, {"formula": "TaFe2", "space_group": "P6_3/mmc", "share_of_atoms": 0.167, "formation_energy_eV_per_atom": -0.083, "structure_is_from": "the Materials Project"}, {"formula": "Mg", "share_of_atoms": 0.167}], "energy_above_that_mixture_meV_per_atom": 68}, "run_times": {"relaxation_and_ground_state": ["The learned potential PET-OMat, first guess at the structure, which DFT may not use (6 atoms): 7 s on 4 vCPUs (AMD EPYC).", "r²SCAN single point, 2 runs (6 atoms, spin-polarised): 9 s (5×5×5 k-mesh) and 11 s (8×8×8 k-mesh, light settings) on 4 vCPUs (AMD EPYC).", "r²SCAN relaxation (6 atoms, 8×8×8 k-mesh, spin-polarised, 5 steps): 12 s on 4 vCPUs (AMD EPYC).", "r²SCAN relaxation, 2 runs (12 atoms, 256 k-points, spin-polarised): 32 s (6 steps) and 36 s (7 steps) on 16 vCPUs (Intel Xeon).", "r²SCAN single point, 15 runs: from 4 s (6 atoms, 8×8×8 k-mesh, light settings) to 18 s (6 atoms, 8×8×8 k-mesh, spin-polarised, light settings) on 4 vCPUs (AMD EPYC), summing to 2.5 min.", "r²SCAN single point, 3 runs (12 atoms, spin-polarised): from 5 s (256 k-points, light settings) to 23 s (490 k-points) on 16 vCPUs, summing to 44 s.", "r²SCAN single point with band energies (6 atoms, 10×10×10 k-mesh, bands at 108 k-points, spin-polarised): 20 s on 4 vCPUs (AMD EPYC).", "r²SCAN single point with density of states (6 atoms, 6×6×6 k-mesh, 12×12×12 k-mesh for the density of states, spin-polarised): 11 s on 4 vCPUs (AMD EPYC).", "r²SCAN+SOC single point with density of states (6 atoms, 6×6×6 k-mesh, 12×12×12 k-mesh for the density of states): 29 s on 16 vCPUs (Intel Xeon).", "Together these used 52 vCPU-minutes."]}}